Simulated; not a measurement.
{"formula": "CoGeF6", "space_group": "R-3", "property": "electric field gradients and quadrupole couplings", "method": {"name": "r²SCAN+U (U = 2.3 eV on Co)", "program": "dft", "known_error": "In our tests on 74 crystals, none a known magnet or with a U, 83 quadrupole couplings lay typically 10% from the measured ones, but small ones can be far off, and in four salts with nearly degenerate d orbitals Fe's Mössbauer splittings were mostly 1.6 to 3 times too large."}, "notes": ["The gradients are for atoms at rest. Vzz is the tensor's principal value of largest size. A coupling is the size of eQVzz/h, for the isotope's tabulated quadrupole moment Q (Stone, IAEA, INDC(NDS)-0833, 2021).", "The gradients are those of the magnetic state, whose order, uneven filling of the orbitals or slight distortion can give a site a gradient or an asymmetry that the structure's symmetry forbids. Where it makes a site's atoms differ, the largest is given. An NQR line leaves out the hyperfine field of that order, which would split it.", "The remaining notes are on the crystal's structure and ground state.", "In our tests on five chlorides and bromides, the gap in r²SCAN with a U was up to 1.5 eV too narrow. We have tested no fluoride, whose gap may be several eV too narrow.", "r²SCAN+U can choose the wrong magnetic order, or give one to a crystal that really has none."], "caution": "The crystal's structure or ground state is in some doubt; see the notes after the results.", "values": {"sites": {"Co": {"Vzz_1e21_V_per_m2": 8.86, "asymmetry": 0.0, "Vzz_axis": "along c", "isotope": "59Co", "quadrupole_coupling_size_MHz": 89.9, "highest_NQR_line_MHz": 19.3}, "Ge": {"Vzz_1e21_V_per_m2": -0.35, "asymmetry": 0.0, "isotope": "73Ge", "quadrupole_coupling_size_MHz": 1.68, "highest_NQR_line_MHz": 0.279}, "F": {"Vzz_1e21_V_per_m2": 15.8, "asymmetry": 0.17}}}, "structure": {"cell": {"a": 4.989, "c": 13.224}, "sites": [["Co", "3a", 0, 0, 0], ["Ge", "3b", 0, 0, 0.5], ["F", "18f", 0.0256, 0.386, 0.2452]], "relaxed_in": "r²SCAN+U (U = 2.3 eV on Co)", "starting_structure": "a calculated one, made by putting other elements into a structure from the Materials Project or the Crystallography Open Database and relaxing it with the learned potential PET-OMat"}, "ground_state": {"method": "r²SCAN+U", "program": "dft", "energy_above_hull_meV_per_atom": 0, "magnetic_order": "antiferromagnetic"}, "notes_on_the_results": {"notes": ["By Löwdin's projections, Co's d orbitals hold 7.16 electrons, and dxy + dx²−y² − (dxz + dyz)/2 − dz² is +0.34, with z along the axis of Vzz. These counts move charge from anions to cations, so they compare only between sites with like neighbours, and to about 0.03 electron. A positive imbalance makes Vzz more positive, but uneven p orbitals, which aren't counted, often outweigh it.", "The remaining notes are on the crystal's structure and ground state.", "The electrons with a U may settle in several states, and this is the lowest that a search found in this cell."]}, "run_times": {"this_property": ["r²SCAN+U single point with electric field gradients (16 atoms, 256 k-points, spin-polarised): 12 s on 16 vCPUs (AMD EPYC).", "r²SCAN+U single point (16 atoms, 256 k-points, spin-polarised): 16 s on 16 vCPUs (AMD EPYC).", "Together these used 7.5 vCPU-minutes."]}}